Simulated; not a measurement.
{"formula": "SrAu3In3", "space_group": "Pmmn", "property": "electron–phonon coupling and superconductivity", "method": {"name": "Harmonic phonons and their coupling to the electrons by linear response in PBEsol, with spin–orbit coupling, and then the isotropic Eliashberg equations, with an assumed μ* of 0.13, the conventional value (arXiv:cond-mat/9604124), which we take at the phonons' root mean square energy", "program": "dft", "known_error": "In our tests on 11 heavy superconductors it gave 0.4 to 3.4 times the measured transition temperatures, and typically 0.8 times."}, "notes": ["The mesh of phonons stands for a supercell 12 Å wide. The electrons' smearing of 0.4 eV, with which the phonons were calculated, can hide a weak charge-density wave. For the sums over the Fermi surface, the phonons and their coupling were interpolated onto a much denser mesh.", "A transition temperature of zero means that none was found down to 0.1 K.", "Our own script gets the gap at 0 K, which is Δ and not 2Δ, from the isotropic transition by Mitrović's fit, the coherence length from that gap, and the penetration depth from λ and the plasma energy, as means over directions for a crystal without defects.", "It's in PBEsol since we don't run r²SCAN's linear response with spin–orbit coupling."], "caution": "Some of these results are doubtful; see the notes after them.", "values": {"electron_phonon_coupling_lambda": 0.41, "lambda_by_the_element_that_moves": {"Sr": 0.04, "Au": 0.23, "In": 0.14}, "three_lowest_branches_share_of_lambda_percent": 19, "most_strongly_coupled_share_of_the_zone_that_gives_half_of_lambda_percent": 45, "superconducting_temperature_K": 0.16, "superconducting_temperature_at_other_mu_star_K": {"0.10": 0.37, "0.16": 0}, "superconducting_temperature_anisotropic_K": 0.17, "superconducting_temperature_by_mcmillans_formula_K": 0.2, "superconducting_temperature_by_allen_and_dynes_formula_K": 0.2, "superconducting_gap_meV": 0.025, "london_penetration_depth_nm": 54, "coherence_length_nm": 4100, "sommerfeld_coefficient_with_phonon_enhancement_mJ_per_K2_per_mol_of_formula_units": 8.3, "states_of_both_spins_at_fermi_level_per_eV_per_atom": 0.36, "plasma_energy_eV": 4.4, "root_mean_square_fermi_speed_1e6_m_per_s": 0.68, "coupling_weighted_logarithmic_mean_phonon_energy_meV": 7.5, "coupling_weighted_root_mean_square_phonon_energy_meV": 9.9, "lambda_times_mean_square_phonon_energy_meV2": 40, "phonon_energy_below_which_half_of_lambda_lies_meV": 6.7, "highest_phonon_energy_meV": 20}, "structure": {"origin_choice": 2, "cell": {"a": 4.571, "b": 7.834, "c": 9.17}, "sites": [["Sr", "2a", 0.25, 0.25, 0.2276], ["Au", "2b", 0.25, 0.75, 0.4515], ["Au", "4e", 0.25, 0.0207, 0.9101], ["In", "2b", 0.25, 0.75, 0.131], ["In", "4e", 0.25, 0.0528, 0.6146]], "relaxed_in": "r²SCAN", "starting_structure": "a calculated one from the Materials Project"}, "ground_state": {"method": "r²SCAN", "program": "dft", "energy_above_hull_meV_per_atom": 0, "magnetic_order": "none"}, "notes_on_the_results": {"notes": ["The values aren't for the structure given, but for the one to which it relaxes again in PBEsol without spin–orbit coupling, where its volume is 2.3% smaller.", "The anisotropic transition temperature is from equations that let the gap vary over the Fermi surface, and follow the density of states away from the Fermi level. At a quarter of that temperature, the middle 90% of the states at the Fermi level have gaps of 0.022 to 0.028 meV, a spread of 22% of their mean. With a transition under 1 K, that spread is unsure, and isn't among the values.", "With an eighth of the points on the mesh for the Fermi surface, λ comes out within 1%, and the transition within 0.1 K. The full mesh's density of states is within 3% of the converged one. The phonons' own mesh wasn't refined. At q = (0, 0, 0.5), q = (0, 0.5, 0), q = (0, 0.5, 0.5), q = (0.5, 0, 0.5), q = (0.5, 0.5, 0) and q = (0.5, 0.5, 0.5) in the reciprocal axes of the cell that is given, where a distortion would double the primitive cell, the phonons are merely interpolated, so an instability there could be missed."]}, "run_times": {"this_property": ["PBEsol single point, 2 runs (14 atoms): 16 s (45 k-points) and 40 s (280 k-points) on 4 vCPUs (Intel Xeon).", "PBEsol relaxation (14 atoms, 108 k-points, 5 steps): 13 s on 16 vCPUs (Intel Xeon).", "PBEsol+SOC DFPT electron–phonon coupling with its ground state, Boltzmann resistivity and Eliashberg equations (14 atoms, 108 k-points, 4-point q-mesh, 2,048-point fine k- and q-mesh): 8.4 h on 60 vCPUs (Intel Xeon).", "Together these used 502 vCPU-hours."]}}